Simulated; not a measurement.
{"formula": "Sc2Fe", "space_group": "C2/m", "property": "magnetic ground state among collinear orders", "method": {"name": "r²SCAN", "program": "dft", "known_error": "On metals of V to Ni other than oxides and halides in our tests, it told rightly whether a magnet has a net moment or is an antiferromagnet in 82 of 96, made strong magnets' net moments 14% too large on average, and gave moments to 13 of 22 that have no magnetic order. Its competing phases and elements may have used any of our builds. Put on one zero, their energies agreed within 0.13 meV per atom in nine of ten, but about one magnetic run in fifty ended in another state."}, "notes": ["The moments are spins alone, and a site's is that within a sphere whose radius is about 0.4 of its atom's shortest bond.", "A label such as Sc1 counts that element's sites, in the structure's order.", "r²SCAN puts the magnetic metals Cr, Fe and Co too low in energy beside many of their compounds, so one that has been made can seem unstable, most of all where that element is among its competing phases.", "Plain r²SCAN's moments in the antiferromagnetic metals that we tested were about right where the measured ones are large, but 1 to 2 μB too high where those are about 2 μB or less. Plain r²SCAN also gives moments, small or large, to many metals that have no magnetic order."], "caution": "Some of these results are doubtful; see the notes after them.", "structure": {"cell": {"a": 11.151, "b": 3.476, "c": 7.631, "beta": 125.07}, "sites": [["Sc", "4i", 0.0857, 0, 0.369], ["Sc", "4i", 0.3293, 0, 0.9198], ["Fe", "4i", 0.3893, 0, 0.3347]], "relaxed_in": "r²SCAN", "starting_structure": "a guess, made by putting other elements into a known structure and scaling its cell"}, "values": {"magnetic_order": "antiferromagnetic", "kind_of_order_is_decided_in_this_method": true, "net_moment_μB_per_formula_unit": 0.0, "site_moments_μB": {"Sc1": [0.46, -0.46], "Sc2": [0.12, -0.12], "Fe": [2.25, -2.25]}, "list_of_orders": [{"order": "the ground state's order (spins opposed in none of the Fe–Fe pairs at 2.28 Å, none at 3.50 Å, all at 4.55 Å, none at 5.29 Å and all at 6.81 Å)", "energy_meV_per_magnetic_atom": -35}, {"order": "spins opposed in none of the Fe–Fe pairs at 2.28 Å, none at 3.50 Å, all at 4.55 Å, all at 5.29 Å and none at 6.81 Å", "energy_meV_per_magnetic_atom": -13.4}, {"order": "parallel spins", "energy_meV_per_magnetic_atom": 0}, {"order": "spins opposed in none of the Fe–Fe pairs at 2.28 Å, none at 3.50 Å, none at 4.55 Å, all at 5.29 Å and all at 6.81 Å", "energy_meV_per_magnetic_atom": 12.0}, {"order": "spins opposed in all of the Fe–Fe pairs at 2.28 Å, none at 3.50 Å, all at 4.55 Å, all at 5.29 Å and all at 6.81 Å", "energy_meV_per_magnetic_atom": 240}]}, "ground_state": {"method": "r²SCAN", "program": "dft", "energy_above_hull_meV_per_atom": 117}, "notes_on_the_results": {"notes": ["By their coarse meshes of k-points, the list's energies can be several meV off.", "Another structure of this formula, one built by analogy in space group C2/m too but with its atoms arranged differently, lies 9 meV per atom below the crystal.", "Spins are parallel out to 4.17 Å, and opposed in all of the Fe–Fe pairs at 4.53 Å and in none at 5.30 Å. The spins form (001) layers 2.1 to 4.2 Å apart, two up and two down.", "This is the lowest state found from 19 collinear starts. The list's distances and energies, per Fe, are from rougher runs with fewer k-points, on the structure relaxed from parallel spins. With the two compared states relaxed and with the full k-points, this state lies 37 meV per Fe below parallel spins. The list leaves out further states, from +126 up."]}}